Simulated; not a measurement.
{"formula": "Pt3Bi2Sb2", "space_group": "P2_1/c", "property": "Bader charges", "method": {"name": "r²SCAN, with Bader's analysis of the density", "program": "our DFT code", "known_error": "In our tests on over 100 crystals, our DFT code's and VASP's mean charges of an element differed by 0.01 e in the median, and by about 0.3 e at most, in perchlorates, where our DFT code's match a calculation with all the electrons."}, "notes": ["A Bader charge is not an oxidation state: in a salt it's usually smaller, and in an alloy it also counts how the atoms share the space.", "Our own script averages the atoms' charges, and gives any maximum of the density on a bond between two like atoms of a non-metal or metalloid to those atoms.", "Electrons between the atoms, as in an electride, count as an atom's unless the density has a maximum there.", "The values leave out spin–orbit coupling."], "structure": {"cell": {"a": 6.821, "b": 7.253, "c": 7.078, "beta": 106.95}, "sites": [["Pt", "2a", 0, 0, 0], ["Pt", "4e", 0.2774, 0.0309, 0.7437], ["Bi", "4e", 0.1385, 0.6594, 0.8828], ["Sb", "4e", 0.3714, 0.1539, 0.1192]], "relaxed_in": "r²SCAN", "starting_structure": "a calculated one from the Alexandria database"}, "values": {"mean_charges_e": {"Pt": -0.8, "Bi": 0.6, "Sb": 0.61}, "mean_basin_volumes_Å3": {"Pt": 23.1, "Bi": 25.3, "Sb": 23.7}}, "ground_state": {"method": "r²SCAN", "program": "our DFT code", "energy_above_hull_meV_per_atom": 61, "magnetic_order": "none"}, "run_times": {"this_property": ["Our DFT code, r²SCAN single point with Bader charges (14 atoms, 280 k-points): 27 s on 16 vCPUs (AMD EPYC)."]}}